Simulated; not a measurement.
{"title": "K dissolved in Ir", "series": ["Guests in Ir, on the host's site", "K in elemental metals, on the host's site"], "method": "Plane-wave PAW DFT in our DFT code, in a neutral periodic cell of the ideal crystal, of fixed size, at 0 K, with no zero-point energy or spin–orbit coupling. The learned potential PET-OMat-S 1.0 proposed starting structures, and gives none of the values. r²SCAN relaxed them with quicker settings: a 2×2×2 k-mesh, a smearing of 0.2 eV, coarser grids, larger cores for a host's late metals, and plane waves that fade out around 390 eV. r²SCAN's energies are single points at those structures, on a 6×6×6 mesh (interpolated from a coarser one) with that cutoff at 570 eV and a search for lower electronic and magnetic states, and are extrapolated from a smearing of 0.1 eV to none. PBEsol, RPBE and optB86b-vdW gave single points on the coarse mesh, with spin only where r²SCAN has moments and with those structures stretched to each one's own lattice, and take r²SCAN's correction for the mesh.", "definitions": "A solution energy is that of putting one guest atom in the crystal, and is positive where that costs energy. The guest comes from body-centred cubic K. A removed host atom joins the host. A relaxation volume is by how much the defect would swell a free crystal, from the cell's pressure. The strain energy is roughly what that swelling would take off the solution energy, and hasn't been taken off. A route's highest saddle includes the making of any vacancy, and so is its activation energy in equilibrium, along its easiest direction. Routes and sites that aren't listed aren't compared, and may be lower.", "known_errors": "These solution energies haven't been checked against measurements. In metals, solutes' activation energies by vacancies were on average 6% off the measured ones, and their differences 74%. That misses our mark for the differences. In tests, a final mesh 1.6 times as dense moved 9 solution energies by 0.03 eV on average (0.9% of their size, and 0.06 eV at most). Cells of twice the size moved 15 solution energies by 0.05 eV on average (1.4% of their size, and 0.19 eV at most). VASP in our DFT code's place moved 9 solution energies by 0.01 eV on average (0.3% of their size, and 0.03 eV at most).", "host": {"name": "Ir", "structure": "face-centred cubic", "space_group": "Fm-3m (225)", "r²SCAN lattice constants, Å": [3.845, 3.845, 3.845], "r²SCAN bulk modulus, GPa": 377, "supercell": "108 sites, at least 11.53 Å from their images"}, "sites": {"on the Ir site": {"solution energy, eV": {"r²SCAN": 5.19, "PBEsol": 5.17, "RPBE": 5.29, "optB86b-vdW": 4.8}, "agreement": "r²SCAN, PBEsol, RPBE and optB86b-vdW put it from 4.80 to 5.29 eV, a spread of 9% of r²SCAN's value.", "in r²SCAN": {"guest's nearest atoms' distances, Å": {"Ir": [2.79, 2.79, 2.79, 2.79, 2.79, 2.79, 2.8, 2.8, 2.8, 2.8, 2.8, 2.8]}, "guest's Bader charge, e": 0.54, "guest's Bader volume, Å³": 10.9, "guest's moment, μB": 0.0, "relaxation volume, Å³": 7.2, "those distances in the perfect crystal, Å": {"Ir": [2.72, 2.72, 2.72, 2.72, 2.72, 2.72, 2.72, 2.72, 2.72, 2.72, 2.72, 2.72]}, "guest's distance from the site, Å": 0.0, "largest move of a host atom, Å": 0.08, "strain energy of the fixed cell, eV": 0.04, "atoms around the guest (x y z from it, Å)": "Ir 1.98 1.98 0.00; Ir 0.00 1.98 1.98; Ir 1.98 0.00 1.98; Ir 1.97 0.00 -1.98; Ir 0.00 1.98 -1.98; Ir 1.97 -1.98 0.00; Ir -1.98 1.97 0.00; Ir 0.00 -1.98 1.98; Ir -1.98 0.00 1.98; Ir 0.00 -1.98 -1.98; Ir -1.98 0.00 -1.98; Ir -1.98 -1.98 0.00"}}}, "compared": {"each route's highest saddle over the guest on its lowest site, eV": {"by vacancies": {"r²SCAN": 3.4, "PBEsol": 3.82, "RPBE": 3.11, "optB86b-vdW": 3.53}}}, "run_times": ["r²SCAN relaxation of the perfect supercell, in our DFT code (108 atoms): 62 s on 16 vCPUs (AMD EPYC).", "r²SCAN single points at the full cutoff, on the fine mesh with a search for lower electronic states, and on the coarse mesh, in our DFT code (108 atoms): 1,034 s on 16 vCPUs (AMD EPYC).", "single points in PBEsol, RPBE, optB86b-vdW, in our DFT code (108 atoms): 226 s on 8 vCPUs (AMD EPYC).", "relaxations of a reference crystal or molecule in each functional, in our DFT code, 4 runs (1 to 2 atoms): 8 to 20 s each on 8 vCPUs (AMD EPYC, Intel Xeon 6975P-C).", "a search for single sites' forms with the learned potential PET-OMat-S 1.0, which only proposes structures (108 atoms): 54 s on 4 vCPUs (AMD EPYC).", "r²SCAN relaxations of one site, in our DFT code (108 atoms): 82 s on 8 vCPUs (AMD EPYC 9755).", "r²SCAN single points at the full cutoff, on the fine mesh with a search for lower electronic states, and on the coarse mesh, in our DFT code (108 atoms): 46 s on one H100.", "single points in PBEsol, RPBE, optB86b-vdW, in our DFT code (108 atoms): 16 s on one H100."]}